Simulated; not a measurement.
{"formula": "Li2MgSi", "space_group": "P-43m", "property": "Seebeck coefficient against doping and temperature", "of": {"carriers": "holes"}, "method": {"name": "Boltzmann equation at a constant relaxation time, on r²SCAN's bands with spin–orbit coupling", "program": "The DFT code and BoltzTraP2 26.3.1", "known_error": "In our tests on 18 doped crystals with gaps under 1 eV in r²SCAN, it missed 76 measured coefficients by 24 μV/K in the median, and nine in ten by under 100."}, "notes": ["BoltzTraP2 interpolated the bands from 303 k-points that symmetry leaves distinct, and misses further points near the edges by about 2 meV.", "Each mass is that of one parabolic band with as many holes and the same conductivity or Seebeck coefficient. Those are of the holes alone, and count the undoped crystal's own among them.", "While one sign of carrier conducts, the coefficient depends on how the relaxation time changes with energy, and not on its length. The second set of values has scattering in proportion to the density of states, which in doped crystals missed measurements by more, nearly always falling short, and sometimes had the wrong sign.", "The highest power factor is sought among the dopings of 10¹⁷ to 10²¹ per cm³ that give the coefficient the carriers' own sign, and leave the Fermi level within 0.5 eV of the gap.", "Doping only moves the Fermi level in the static crystal's bands, which is crude at 10²¹ per cm³. Phonon drag and polarons are left out, and whether the crystal can be so doped or so heated isn't calculated.", "The remaining notes are on the crystal's structure and ground state.", "A real form can lie above another if it is made at high pressure or temperature. DFT can also misrank two forms, as r²SCAN puts rutile above anatase, and hcp Co above bcc."], "caution": "Some of these results are doubtful; see the notes after them.", "structure": {"cell": {"a": 6.348}, "sites": [["Li", "1a", 0, 0, 0], ["Li", "3d", 0.5, 0, 0], ["Li", "4e", 0.227, 0.227, 0.227], ["Mg", "1b", 0.5, 0.5, 0.5], ["Mg", "3c", 0, 0.5, 0.5], ["Si", "4e", 0.7526, 0.7526, 0.7526]], "relaxed_in": "r²SCAN", "starting_structure": "a calculated one from the Materials Project"}, "values": {"net_doping_per_cm3": [1e+18, 1e+19, 1e+20, 1e+21], "seebeck_coefficient_microvolt_per_K": {"300 K": [575, 380, 191, 48], "600 K": [167, 355, 264, 92], "900 K": [94, 145, 274, 126]}, "seebeck_coefficient_with_scattering_by_density_of_states_microvolt_per_K": {"300 K": [518, 328, 146, 41], "600 K": [-37, 230, 228, 75], "900 K": [-56, -9, 210, 103]}, "conductivity_over_relaxation_time_1e18_per_ohm_m_s": {"300 K": [0.1, 1.0, 9.7, 75], "600 K": [0.69, 1.1, 8.6, 73], "900 K": [3.5, 3.6, 8.6, 71]}, "undoped_seebeck_coefficient_microvolt_per_K": {"300 K": 243, "600 K": 125, "900 K": 87}, "undoped_seebeck_coefficient_with_scattering_by_density_of_states_microvolt_per_K": {"300 K": -42, "600 K": -77, "900 K": -61}, "undoped_conductivity_over_relaxation_time_1e18_per_ohm_m_s": {"300 K": 0.0087, "600 K": 0.67, "900 K": 3.4}, "undoped_carriers_of_each_sign_per_cm3": {"300 K": 5.4e+16, "600 K": 4.5e+18, "900 K": 2.5e+19}, "fermi_level_below_the_valence_band_top_eV": {"300 K": [-0.11, -0.05, 0.02, 0.17], "600 K": [-0.19, -0.15, -0.03, 0.16], "900 K": [-0.21, -0.19, -0.09, 0.15]}, "conductivity_mass_in_electron_masses": {"300 K": [0.28, 0.28, 0.29, 0.38], "600 K": [0.32, 0.32, 0.33, 0.39], "900 K": [0.35, 0.35, 0.36, 0.4]}, "seebeck_mass_in_electron_masses": {"300 K": [1.9, 1.9, 1.9, 1.6], "600 K": [1.8, 1.8, 1.8, 1.6], "900 K": [1.7, 1.7, 1.7, 1.6]}, "highest_power_factor_over_relaxation_time_1e10_W_per_m_K2_s": {"300 K": 37, "600 K": 77, "900 K": 120}, "doping_at_that_power_factor_per_cm3": {"300 K": 2e+20, "600 K": 4e+20, "900 K": 6e+20}, "seebeck_coefficient_at_that_power_factor_microvolt_per_K": {"300 K": 154, "600 K": 164, "900 K": 159}, "gap_of_these_bands_eV": 0.36}, "ground_state": {"method": "r²SCAN", "program": "dft", "energy_above_hull_meV_per_atom": 7, "magnetic_order": "none"}, "notes_on_the_results": {"notes": ["The undoped crystal's own electrons and holes change the coefficient by 10 μV/K or more up to 10¹⁹ per cm³ at 600 K and up to 10²⁰ at 900 K, and the second set's often at heavier doping and lower temperature too. Those values hang on the gap, and on giving electrons and holes the same relaxation time. r²SCAN usually makes a gap too narrow. HSE06 gives these bands a gap of 0.49 eV.", "The bands have a gap of 0.36 eV, against a gap of 0.36 eV without spin–orbit coupling.", "Within 0.3 eV of their top, the valence bands have maxima at a point near k = (0.2, 0.2, 0) (12 valleys) and at Γ (one valley, 0.12 eV lower). Here k is in the reciprocal axes of the conventional cell. Valleys with a barrier of under 15 meV between them count as one.", "The undoped values hang on the gap, and the coefficient above all on the assumption that electrons and holes have the same relaxation time. At 300, 600 and 900 K the two sets disagree even in its sign, so the bands alone don't settle it. At 300 K they hold only for a perfect crystal, since a real one's defects can outnumber so few carriers.", "The remaining notes are on the crystal's structure and ground state.", "The crystal lies 7 meV per atom above another structure of this formula, one from our own calculations in space group P6_3mc.", "In r²SCAN, a gap as narrow as this crystal's is often half the real one, or less."]}, "run_times": {"this_property": ["r²SCAN+SOC single point with band energies, 4 runs (16 atoms, 5×5×5 k-mesh): from 10 s (bands at 19 k-points) to 26 s (bands at 144 k-points) on 16 vCPUs (AMD EPYC), summing to 82 s.", "BoltzTraP2, band interpolation and Boltzmann transport (16 atoms, 24 bands, 303 irreducible k-points): 13 s on 4 vCPUs (AMD EPYC).", "BoltzTraP2, band interpolation and search for valleys (16 atoms, 24 bands, 303 irreducible k-points): 9 s on 4 vCPUs (AMD EPYC).", "Together these used 23 vCPU-minutes."]}}